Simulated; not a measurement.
{"material": "amorphous SiO₂/largely crystalline HfO₂ with an oxide layer of 75% W and 25% Rb", "family": "dipole layers between amorphous silica and largely crystalline hafnia", "design": {"dopant": "W", "codopant": "Rb", "share": 25}, "added_cations_1e14_per_cm2": {"Rb": 1.81, "W": 5.44}, "method": "Learned potentials made this structure. NEP89 quenched the two films, and PET-MAD relaxed them, and then, with every mass set to 25 u, melted the middle of the stack at 5000 K, held it at 3200 K for 4.5 ps, cooled it to 1400 K in 9 ps and then to 100 K, and relaxed it. r²SCAN at 500 eV (PAW, Γ point, dipole correction) then relaxed it for up to 12 steps, towards 0.12 eV/Å. Atoms tagged 0 stayed where the potentials put them, and those tagged 2 moved as one body. The undoped stacks' and crystalline oxides' values were calculated beforehand in the DFT code, with the same PAW files. A threshold shift is the vacuum step of a blank, which is the same stack with a layer of HfO₂, less this stack's.", "check_against_measurements": "This method missed its check: for six elements, differences between mean shifts were 0.32 V off, where 0.25 was allowed and predicting no change gives 0.44. That supports a large change's direction, and not its size. The other quantities are unchecked. No measured shift was compared for Rb. No measured shift was compared for W.", "limits": "There is no silicon channel, gate metal or fixed charge, and the layer was put at the interface by hand. The potentials have no explicit long-range electrostatics. PET-MAD's energies favour large dipoles more than r²SCAN's do, so it probably exaggerates differences between layers. The slab's free faces can set its gap. The melt's height is fixed by an assumed volume for each oxide, which the added thickness mostly repeats.", "note": "This is one small glass. Its step scatters from glass to glass by 0.6 to 1.2 V, depending on the layer, so only the mean of many is a prediction. A state's shares are as the DFT code divides it among the atoms, and another division would give other shares.", "zero_of_the_shifts": "The blank only adds HfO₂ to HfO₂, which should shift nothing, yet its vacuum step lies 0.26 ± 0.05 V from that of the stack with no layer, for an unknown cause. So the zero of these shifts is unsure by about that much, and those from the blank were mostly more negative than the measured ones.", "threshold_shift_of_all_cells_V": {"mean": -0.943, "standard_error": 0.091, "cells": 125, "mean_from_the_stack_with_no_layer": -0.665}, "r2SCAN": {"vacuum_step_hafnia_less_silica_eV": 0.408, "slab_gap_eV": 3.131, "highest_filled_state_shares": {"Si": 0.0, "O": 0.95, "Hf": 0.05, "Rb": 0.0, "W": 0.0}, "lowest_empty_state_shares": {"Si": 0.0, "O": 0.38, "Hf": 0.05, "Rb": 0.0, "W": 0.56}, "threshold_shift_V": -2.43, "largest_force_left_eV_per_angstrom": 0.112, "dopants": {"Rb": {"effective_coordination_number": 5.8, "oxygen_bond_angstrom": 3.0, "share_of_its_oxygens_on_Si": 0.46, "share_of_its_oxygens_on_Hf": 0.31}, "W": {"effective_coordination_number": 4.45, "oxygen_bond_angstrom": 1.821, "share_of_its_oxygens_on_Si": 0.22, "share_of_its_oxygens_on_Hf": 0.48}}, "Si_O_Si_bridges": 45, "oxygens_on_one_Si": 6, "O_O_bonds": 0}, "structure_from_the_learned_potentials": {"cell_angstrom": [10.5, 10.5, 31.0], "elements": "Si O Si O Si O Si Si O O O Si O Si O O O Si O O O O Si O Si O O O O Si O O O O O O Si Si Si Si Si O O O O O Si O O O O O O O O O Si O O O Si Si O O O Si O Si O O Si Si O O Hf Hf O O Hf O Hf O O O O Hf Hf O Hf O Hf O O Hf O O O O O Hf O Hf O O O O Hf O O O O Hf O O Hf O O Hf Hf O O Hf O Hf Hf O Hf O O O Hf O O O Hf O O O O O O Hf Hf O O O Rb O O W O O O O W O O O O O W O O O W O W Rb O O W", "tags": "010100001111110111111101100110010010111010000111100000100001010011010010121221122121122112221112211121211111221211112211122212121221221222121222111111111111111111111111111", "positions_angstrom": [[3.743, 9.258, 7.567], [4.455, 3.401, 11.403], [0.996, 9.025, 6.725], [2.469, 1.901, 10.282], [5.669, 6.847, 7.733], [3.729, 0.395, 7.78], [1.188, 6.043, 6.406], [9.689, 3.949, 6.174], [9.288, 9.31, 12.902], [2.241, 7.073, 14.058], [8.533, 4.168, 12.787], [8.735, 1.316, 9.623], [1.663, 7.065, 10.273], [1.743, 5.443, 10.64], [6.398, 7.084, 9.158], [7.9, 6.778, 13.263], [4.595, 2.46, 13.829], [7.39, 5.33, 12.658], [0.31, 4.766, 10.243], [9.047, 0.113, 10.676], [5.973, 4.738, 13.198], [0.7, 0.793, 12.182], [3.985, 4.706, 6.527], [8.917, 1.469, 12.96], [2.099, 0.678, 11.348], [5.349, 4.508, 5.601], [6.988, 3.467, 7.435], [8.756, 2.644, 10.575], [5.968, 10.498, 13.91], [10.188, 5.199, 8.84], [9.614, 4.097, 7.802], [1.518, 3.219, 16.445], [8.946, 6.193, 9.124], [3.477, 3.138, 6.766], [1.83, 5.306, 12.254], [4.702, 2.614, 8.847], [5.394, 3.271, 12.699], [8.995, 7.762, 12.477], [3.625, 3.078, 10.077], [4.295, 1.884, 7.463], [8.255, 2.696, 12.144], [2.595, 9.152, 6.417], [4.532, 5.652, 7.777], [8.241, 4.316, 5.469], [0.747, 9.041, 8.336], [2.853, 4.526, 9.862], [1.084, 6.174, 13.419], [8.318, 7.854, 10.975], [10.412, 7.007, 12.645], [8.18, 1.117, 6.431], [0.695, 7.567, 6.058], [9.844, 1.242, 8.44], [0.072, 10.287, 6.237], [0.232, 5.026, 5.588], [1.791, 9.721, 10.669], [2.716, 5.594, 6.002], [6.854, 4.629, 6.284], [5.634, 1.477, 6.65], [7.288, 1.22, 8.842], [6.668, 2.425, 12.163], [9.772, 1.103, 6.789], [9.659, 0.249, 12.202], [5.046, 8.304, 7.23], [3.22, 8.6, 8.96], [7.166, 5.541, 11.053], [7.717, 6.657, 10.031], [6.85, 6.189, 6.793], [1.736, 8.546, 9.576], [0.929, 5.877, 8.017], [10.278, 2.436, 5.99], [2.896, 8.335, 14.81], [7.044, 1.832, 7.345], [4.025, 6.785, 19.752], [3.084, 3.034, 23.518], [5.392, 0.989, 20.125], [1.836, 6.526, 25.105], [5.939, 4.781, 25.528], [6.728, 2.846, 15.708], [2.643, 10.249, 21.401], [0.689, 4.777, 25.531], [1.836, 3.029, 25.105], [4.187, 1.309, 21.889], [8.334, 3.028, 23.519], [6.938, 8.272, 21.682], [9.176, 3.042, 19.972], [9.747, 8.277, 24.0], [7.086, 3.029, 25.105], [5.364, 8.139, 18.288], [2.877, 3.066, 21.26], [0.691, 8.277, 25.525], [4.498, 8.281, 24.0], [5.613, 10.03, 23.715], [1.624, 4.678, 21.52], [5.398, 4.838, 20.061], [4.201, 4.814, 21.816], [0.691, 1.279, 25.528], [8.333, 6.532, 23.518], [9.404, 1.274, 21.92], [1.657, 9.11, 15.544], [8.102, 10.012, 21.388], [3.132, 4.782, 25.477], [8.071, 6.495, 21.426], [0.362, 6.525, 23.715], [1.56, 1.515, 21.649], [4.472, 7.892, 21.861], [1.296, 6.529, 19.906], [0.242, 8.255, 20.108], [9.523, 8.344, 21.798], [0.364, 3.029, 23.714], [3.082, 10.028, 23.517], [9.904, 10.499, 16.093], [9.748, 4.777, 24.002], [10.456, 5.048, 17.87], [6.929, 4.814, 21.554], [2.638, 2.638, 18.145], [6.58, 9.755, 19.852], [8.383, 1.282, 25.476], [1.834, 10.027, 25.102], [0.018, 1.358, 20.248], [1.848, 8.312, 21.588], [3.97, 7.892, 15.948], [9.748, 1.28, 24.001], [5.94, 1.279, 25.53], [7.084, 6.53, 25.104], [7.827, 2.981, 21.451], [3.133, 8.279, 25.475], [2.738, 6.472, 21.392], [3.132, 1.281, 25.47], [9.21, 10.326, 19.798], [8.38, 4.78, 25.473], [4.498, 4.78, 24.001], [9.458, 4.853, 21.855], [8.383, 8.28, 25.477], [8.332, 10.031, 23.519], [0.059, 4.848, 20.088], [5.612, 3.03, 23.716], [3.083, 6.53, 23.518], [5.941, 8.282, 25.528], [6.894, 1.114, 21.587], [0.36, 10.028, 23.715], [4.188, 9.67, 20.195], [4.5, 1.279, 23.999], [7.086, 10.029, 25.106], [5.612, 6.531, 23.714], [3.404, 0.69, 12.277], [3.838, 0.534, 15.679], [5.305, 9.076, 11.311], [2.394, 8.541, 18.084], [3.432, 1.494, 19.571], [4.336, 0.56, 14.026], [6.098, 1.423, 18.148], [9.311, 6.568, 19.889], [6.223, 4.487, 18.108], [3.623, 9.219, 13.703], [3.69, 7.416, 17.759], [4.148, 3.016, 16.82], [1.181, 3.047, 19.538], [1.152, 10.121, 20.064], [6.017, 2.944, 20.302], [3.6, 3.98, 19.468], [5.892, 2.961, 17.194], [3.118, 5.809, 17.438], [9.306, 3.373, 15.982], [6.496, 6.627, 19.979], [0.168, 4.345, 16.248], [1.416, 0.854, 17.742], [5.509, 8.223, 20.318], [7.297, 9.758, 16.755], [0.422, 5.351, 14.654], [10.366, 8.703, 18.038], [0.732, 9.866, 16.976]]}, "structure_after_r2SCAN": {"cell_angstrom": [10.5, 10.5, 31.0], "elements": "Si O Si O Si O Si Si O O O Si O Si O O O Si O O O O Si O Si O O O O Si O O O O O O Si Si Si Si Si O O O O O Si O O O O O O O O O Si O O O Si Si O O O Si O Si O O Si Si O O Hf Hf O O Hf O Hf O O O O Hf Hf O Hf O Hf O O Hf O O O O O Hf O Hf O O O O Hf O O O O Hf O O Hf O O Hf Hf O O Hf O Hf Hf O Hf O O O Hf O O O Hf O O O O O O Hf Hf O O O Rb O O W O O O O W O O O O O W O O O W O W Rb O O W", "tags": "010100001111110111111101100110010010111010000111100000100001010011010010121221122121122112221112211121211111221211112211122212121221221222121222111111111111111111111111111", "positions_angstrom": [[3.743, 9.258, 7.567], [4.442, 3.449, 11.387], [0.996, 9.025, 6.725], [2.461, 1.915, 10.253], [5.669, 6.847, 7.733], [3.729, 0.395, 7.78], [1.188, 6.043, 6.406], [9.689, 3.949, 6.174], [9.3, 9.314, 12.884], [2.225, 7.138, 13.942], [8.527, 4.181, 12.778], [8.732, 1.322, 9.627], [1.659, 7.065, 10.251], [1.746, 5.44, 10.616], [6.398, 7.084, 9.158], [7.901, 6.798, 13.247], [4.572, 2.479, 13.795], [7.389, 5.343, 12.66], [0.314, 4.755, 10.232], [9.036, 0.115, 10.668], [5.957, 4.775, 13.179], [0.679, 0.827, 12.142], [3.985, 4.706, 6.527], [8.889, 1.473, 12.943], [2.089, 0.702, 11.333], [5.349, 4.508, 5.601], [6.988, 3.467, 7.435], [8.757, 2.653, 10.567], [5.992, 10.532, 13.82], [10.188, 5.199, 8.84], [9.614, 4.097, 7.802], [1.492, 3.162, 16.272], [8.946, 6.193, 9.124], [3.477, 3.138, 6.766], [1.842, 5.303, 12.222], [4.702, 2.614, 8.847], [5.382, 3.303, 12.688], [8.994, 7.775, 12.453], [3.62, 3.089, 10.072], [4.295, 1.884, 7.463], [8.242, 2.71, 12.138], [2.595, 9.152, 6.417], [4.532, 5.652, 7.777], [8.241, 4.316, 5.469], [0.747, 9.041, 8.336], [2.849, 4.534, 9.819], [1.08, 6.2, 13.358], [8.304, 7.874, 10.958], [10.404, 7.004, 12.555], [8.18, 1.117, 6.431], [0.695, 7.567, 6.058], [9.844, 1.242, 8.44], [0.072, 10.287, 6.237], [0.232, 5.026, 5.588], [1.792, 9.735, 10.661], [2.716, 5.594, 6.002], [6.854, 4.629, 6.284], [5.634, 1.477, 6.65], [7.288, 1.22, 8.842], [6.652, 2.469, 12.127], [9.772, 1.103, 6.789], [9.647, 0.262, 12.195], [5.046, 8.304, 7.23], [3.22, 8.6, 8.96], [7.17, 5.55, 11.049], [7.719, 6.662, 10.031], [6.85, 6.189, 6.793], [1.736, 8.556, 9.582], [0.929, 5.877, 8.017], [10.278, 2.436, 5.99], [2.884, 8.362, 14.754], [7.044, 1.832, 7.345], [3.986, 6.72, 19.592], [3.046, 3.004, 23.351], [5.364, 0.973, 19.946], [1.797, 6.495, 24.937], [5.9, 4.75, 25.361], [6.697, 2.929, 15.552], [2.604, 10.208, 21.242], [0.65, 4.746, 25.364], [1.797, 2.998, 24.937], [4.146, 1.298, 21.702], [8.295, 2.997, 23.352], [6.89, 8.258, 21.521], [9.142, 3.014, 19.803], [9.709, 8.246, 23.833], [7.047, 2.998, 24.938], [5.284, 8.115, 18.162], [2.83, 3.031, 21.117], [0.652, 8.246, 25.358], [4.459, 8.25, 23.833], [5.574, 9.999, 23.548], [1.577, 4.637, 21.38], [5.375, 4.812, 19.918], [4.163, 4.782, 21.653], [0.652, 1.248, 25.36], [8.294, 6.501, 23.351], [9.376, 1.238, 21.739], [1.652, 9.176, 15.435], [8.079, 10.003, 21.216], [3.093, 4.751, 25.31], [8.035, 6.47, 21.262], [0.323, 6.494, 23.548], [1.527, 1.476, 21.465], [4.429, 7.853, 21.688], [1.273, 6.469, 19.736], [0.22, 8.19, 19.958], [9.477, 8.319, 21.619], [0.325, 2.998, 23.547], [3.043, 9.997, 23.35], [9.831, 10.421, 15.939], [9.71, 4.746, 23.834], [10.38, 4.963, 17.724], [6.893, 4.788, 21.398], [2.609, 2.626, 18.008], [6.547, 9.731, 19.682], [8.344, 1.251, 25.309], [1.796, 9.996, 24.935], [-0.009, 1.325, 20.058], [1.81, 8.256, 21.42], [3.948, 7.868, 15.863], [9.71, 1.248, 23.834], [5.901, 1.248, 25.363], [7.045, 6.499, 24.936], [7.798, 2.951, 21.289], [3.094, 8.248, 25.308], [2.692, 6.416, 21.244], [3.094, 1.25, 25.303], [9.146, 10.344, 19.597], [8.341, 4.749, 25.306], [4.459, 4.749, 23.834], [9.409, 4.815, 21.688], [8.345, 8.249, 25.31], [8.294, 10.0, 23.352], [0.02, 4.798, 19.944], [5.573, 2.998, 23.549], [3.044, 6.498, 23.351], [5.902, 8.251, 25.36], [6.852, 1.09, 21.422], [0.321, 9.997, 23.548], [4.158, 9.651, 20.047], [4.462, 1.248, 23.832], [7.048, 9.998, 24.938], [5.573, 6.5, 23.546], [3.385, 0.726, 12.259], [3.925, 0.54, 15.666], [5.255, 8.844, 11.462], [2.309, 8.527, 17.944], [3.401, 1.439, 19.362], [4.361, 0.573, 13.997], [6.088, 1.428, 17.972], [9.284, 6.528, 19.73], [6.199, 4.506, 17.961], [3.637, 9.256, 13.665], [3.594, 7.37, 17.672], [4.118, 3.059, 16.676], [1.16, 3.033, 19.381], [1.1, 10.063, 19.93], [6.005, 2.922, 20.122], [3.575, 3.939, 19.319], [5.862, 2.984, 17.046], [2.964, 5.802, 17.273], [9.296, 3.303, 15.773], [6.474, 6.608, 19.813], [0.139, 4.285, 16.107], [1.242, 0.852, 17.671], [5.481, 8.2, 20.168], [7.302, 9.623, 16.827], [0.405, 5.389, 14.578], [10.281, 8.646, 17.893], [0.65, 9.842, 16.871]]}, "run_times": ["melt and quench of 2 cells with the learned potential PET-MAD, 64 runs (171 atoms): 2,789 to 5,677 s each on 4 vCPUs (AMD EPYC, Intel Xeon).", "r²SCAN relaxation, 128 runs (171 atoms): 146 to 1,477 s each on 16 vCPUs (AMD EPYC, Intel Xeon).", "HSE06 single point, 4 runs (171 atoms): 483 to 1,180 s each on 16 vCPUs (AMD EPYC, Intel Xeon)."]}